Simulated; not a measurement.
{"series": "Permittivity and gap: perovskite BaZrO₃ with 1 M for Zr and 2 Ta for Zr in 8 formula units, in the lowest arrangement found, stress-free", "what_changes": "M", "about": "These values are gathered from the members' own records, and the series may have further members that aren't given here. A pair of members is compared in the methods that have both. The methods disagree on it if two put it in opposite orders, each by more than any stated margin, and it's otherwise too close to tell if one is within that margin. Signs are counted likewise. A percentage is null where the mean size is within the margin. Agreement between methods doesn't show that they're right.", "quantities": [{"quantity": "1000 over the mean static permittivity", "methods_and_checks": ["DFT in VASP at 0 K, in small ordered cells, from structures that the learned potential PET-MAD proposed. Each functional has its own relaxations. A ferroelectric cell's permittivity is that of one frozen domain. So a dopant or strain that makes it more polar can lower it here, and yet raise it at room temperature, by bringing the Curie point nearer. No such permittivity has a check against measurements. Of the checks against measurements that bear on such cells, r²SCAN+rVV10 passed 2 and missed 1, as the members' records say. It missed the check of changes with doping and alloying. A doped cell is one arrangement in one shape of cell, either of which can decide the sign of a change."], "members": [{"member": "Mg", "note": "As the cell repeats, its added Mg and Ta atoms form endless sheets of sites under 4 Å apart. Its own record lists a doubt.", "r²SCAN+rVV10": 20.5, "PBEsol": 17.8, "LDA": 20.6}, {"member": "Zn", "note": "As the cell repeats, its added Zn and Ta atoms form endless sheets of sites under 4 Å apart. Its own record lists a doubt.", "r²SCAN+rVV10": 18.7, "PBEsol": 15.7, "LDA": 18.4}], "agreement": {"margin": 0.4, "all methods": {"on_each_member's_sign": {"agree": 2, "disagree": 0}, "on_each_pair's_order": {"agree": 1, "disagree": 0}}, "PBEsol against r²SCAN+rVV10": {"on_each_member's_sign": {"agree": 2, "disagree": 0}, "on_each_pair's_order": {"agree": 1, "disagree": 0}, "mean_difference": -2.85, "mean_absolute_difference_as_percent_of_the_mean_size": 14.5, "mean_absolute_difference_in_changes_between_members_as_percent_of_their_mean_size": 16.7}, "LDA against r²SCAN+rVV10": {"on_each_member's_sign": {"agree": 2, "disagree": 0}, "on_each_pair's_order": {"agree": 1, "disagree": 0}, "mean_difference": -0.1, "mean_absolute_difference_as_percent_of_the_mean_size": 1.0, "mean_absolute_difference_in_changes_between_members_as_percent_of_their_mean_size": 22.2}}}, {"quantity": "the permittivity between fields of ±1 MV/cm along the most polarisable axis", "methods_and_checks": ["DFT in VASP at 0 K, in small ordered cells, from structures that the learned potential PET-MAD proposed. Each functional has its own relaxations. For such cells it has no check against measurements. A doped cell is one arrangement in one shape of cell, either of which can decide the sign of a change."], "members": [{"member": "Mg", "note": "As the cell repeats, its added Mg and Ta atoms form endless sheets of sites under 4 Å apart. Its own record lists a doubt.", "r²SCAN+rVV10": 48.2, "PBEsol": 55.9, "LDA": 48.7}, {"member": "Zn", "note": "As the cell repeats, its added Zn and Ta atoms form endless sheets of sites under 4 Å apart. Its own record lists a doubt.", "r²SCAN+rVV10": 54.3, "PBEsol": 64.1, "LDA": 56.2}], "agreement": {"margin": 1.6, "all methods": {"on_each_member's_sign": {"agree": 2, "disagree": 0}, "on_each_pair's_order": {"agree": 1, "disagree": 0}}, "PBEsol against r²SCAN+rVV10": {"on_each_member's_sign": {"agree": 2, "disagree": 0}, "on_each_pair's_order": {"agree": 1, "disagree": 0}, "mean_difference": 8.75, "mean_absolute_difference_as_percent_of_the_mean_size": 17.1, "mean_absolute_difference_in_changes_between_members_as_percent_of_their_mean_size": 34.4}, "LDA against r²SCAN+rVV10": {"on_each_member's_sign": {"agree": 2, "disagree": 0}, "on_each_pair's_order": {"agree": 1, "disagree": 0}, "mean_difference": 1.2, "mean_absolute_difference_as_percent_of_the_mean_size": 2.3, "mean_absolute_difference_in_changes_between_members_as_percent_of_their_mean_size": 23.0}}}, {"quantity": "the gap, in eV", "methods_and_checks": ["DFT in VASP at 0 K, in small ordered cells, from structures that the learned potential PET-MAD proposed. Each functional has its own relaxations, but for the hybrids and any G₀W₀, which are on the r²SCAN+rVV10 structures. Of the checks against measurements that bear on such cells, HSE06 passed 1 and missed none, as the members' records say. A doped cell is one arrangement in one shape of cell, either of which can decide the sign of a change."], "members": [{"member": "Mg", "note": "As the cell repeats, its added Mg and Ta atoms form endless sheets of sites under 4 Å apart. Its own record lists a doubt.", "r²SCAN+rVV10": 3.41, "PBEsol": 2.93, "LDA": 2.94, "HSE06": 4.41, "dielectric-dependent hybrid": 4.76}, {"member": "Zn", "note": "As the cell repeats, its added Zn and Ta atoms form endless sheets of sites under 4 Å apart. Its own record lists a doubt.", "r²SCAN+rVV10": 2.83, "PBEsol": 2.34, "LDA": 2.23, "HSE06": 3.98, "dielectric-dependent hybrid": 4.27}], "agreement": {"margin": 0.02, "all methods": {"on_each_member's_sign": {"agree": 2, "disagree": 0}, "on_each_pair's_order": {"agree": 1, "disagree": 0}}, "PBEsol against r²SCAN+rVV10": {"on_each_member's_sign": {"agree": 2, "disagree": 0}, "on_each_pair's_order": {"agree": 1, "disagree": 0}, "mean_difference": -0.485, "mean_absolute_difference_as_percent_of_the_mean_size": 15.5, "mean_absolute_difference_in_changes_between_members_as_percent_of_their_mean_size": 1.7}, "LDA against r²SCAN+rVV10": {"on_each_member's_sign": {"agree": 2, "disagree": 0}, "on_each_pair's_order": {"agree": 1, "disagree": 0}, "mean_difference": -0.535, "mean_absolute_difference_as_percent_of_the_mean_size": 17.1, "mean_absolute_difference_in_changes_between_members_as_percent_of_their_mean_size": 22.4}, "HSE06 against r²SCAN+rVV10": {"on_each_member's_sign": {"agree": 2, "disagree": 0}, "on_each_pair's_order": {"agree": 1, "disagree": 0}, "mean_difference": 1.07, "mean_absolute_difference_as_percent_of_the_mean_size": 34.5, "mean_absolute_difference_in_changes_between_members_as_percent_of_their_mean_size": 25.9}, "dielectric-dependent hybrid against r²SCAN+rVV10": {"on_each_member's_sign": {"agree": 2, "disagree": 0}, "on_each_pair's_order": {"agree": 1, "disagree": 0}, "mean_difference": 1.39, "mean_absolute_difference_as_percent_of_the_mean_size": 44.7, "mean_absolute_difference_in_changes_between_members_as_percent_of_their_mean_size": 15.5}}}]}